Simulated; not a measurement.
{"material": "amorphous SiO₂/largely crystalline HfO₂ with an oxide layer of 50% Nb and 50% Ti", "family": "dipole layers between amorphous silica and largely crystalline hafnia", "design": {"dopant": "Nb", "codopant": "Ti", "share": 50}, "added_cations_1e14_per_cm2": {"Nb": 3.63, "Ti": 3.63}, "method": "Learned potentials made this structure. NEP89 quenched the two films, and PET-MAD relaxed them, and then, with every mass set to 25 u, melted the middle of the stack at 5000 K, held it at 3200 K for 4.5 ps, cooled it to 1400 K in 9 ps and then to 100 K, and relaxed it. r²SCAN at 500 eV (PAW, Γ point, dipole correction) then relaxed it for up to 12 steps, towards 0.12 eV/Å. Atoms tagged 0 stayed where the potentials put them, and those tagged 2 moved as one body. The undoped stacks' and crystalline oxides' values were calculated beforehand in the DFT code, with the same PAW files. A threshold shift is the vacuum step of a blank, which is the same stack with a layer of HfO₂, less this stack's.", "check_against_measurements": "This method missed its check: for six elements, differences between mean shifts were 0.32 V off, where 0.25 was allowed and predicting no change gives 0.44. That supports a large change's direction, and not its size. The other quantities are unchecked. No measured shift was compared for Nb. Measured with Ti alone, in other stacks: about +0.25 V for 1 nm of its oxide (Maeng et al., Applied Physics Letters 96, 082905, 2010).", "limits": "There is no silicon channel, gate metal or fixed charge, and the layer was put at the interface by hand. The potentials have no explicit long-range electrostatics. PET-MAD's energies favour large dipoles more than r²SCAN's do, so it probably exaggerates differences between layers. The slab's free faces can set its gap. The melt's height is fixed by an assumed volume for each oxide, which the added thickness mostly repeats.", "note": "This is one small glass. Its step scatters from glass to glass by 0.6 to 1.2 V, depending on the layer, so only the mean of many is a prediction. A state's shares are as the DFT code divides it among the atoms, and another division would give other shares.", "zero_of_the_shifts": "The blank only adds HfO₂ to HfO₂, which should shift nothing, yet its vacuum step lies 0.26 ± 0.05 V from that of the stack with no layer, for an unknown cause. So the zero of these shifts is unsure by about that much, and those from the blank were mostly more negative than the measured ones. This layer's mean shift is negative from the blank and positive from the stack with no layer, so the calculation doesn't show which way it moves a threshold.", "threshold_shift_of_all_cells_V": {"mean": -0.101, "standard_error": 0.06, "cells": 127, "mean_from_the_stack_with_no_layer": 0.162}, "r2SCAN": {"vacuum_step_hafnia_less_silica_eV": -2.736, "slab_gap_eV": 2.386, "highest_filled_state_shares": {"O": 0.95, "Si": 0.03, "Hf": 0.0, "Ti": 0.01, "Nb": 0.0}, "lowest_empty_state_shares": {"O": 0.27, "Si": 0.0, "Hf": 0.06, "Ti": 0.4, "Nb": 0.26}, "threshold_shift_V": 1.71, "largest_force_left_eV_per_angstrom": 0.645, "dopants": {"Nb": {"effective_coordination_number": 4.75, "oxygen_bond_angstrom": 1.923, "share_of_its_oxygens_on_Si": 0.16, "share_of_its_oxygens_on_Hf": 0.74}, "Ti": {"effective_coordination_number": 4.13, "oxygen_bond_angstrom": 1.847, "share_of_its_oxygens_on_Si": 0.47, "share_of_its_oxygens_on_Hf": 0.59}}, "Si_O_Si_bridges": 42, "oxygens_on_one_Si": 12, "O_O_bonds": 0}, "structure_from_the_learned_potentials": {"cell_angstrom": [10.5, 10.5, 29.0], "elements": "O Si O Si O O O O O O Si O Si O O O O Si O Si O O O Si O O Si O O O O Si Si Si O O Si O Si O O O O O O O Si Si Si O Si O Si Si O Si O O O O Si O Si Si O O O O O O Si O O Hf O O O O O O O Hf O O Hf O O Hf Hf Hf Hf O O O O O Hf O O O O O Hf O Hf Hf Hf O Hf O Hf Hf O O O Hf O Hf Hf O O O O Hf O O O O O O Hf O O Hf O O Hf O O Hf Hf O O O O Ti O O Nb Nb O O O Nb O Ti O O O Ti O O Ti O O O Nb O O O", "tags": "10001100010110110101101110011001111100011100111000100111100001000000010011211212221112221112221121211221212112211211211221221222211222112112221111111111111111111111111111", "positions_angstrom": [[1.695, 3.47, 9.897], [8.499, 0.38, 6.341], [6.005, 5.307, 7.933], [9.253, 5.872, 6.876], [6.332, 1.118, 14.65], [6.834, 3.813, 10.015], [2.183, 1.842, 8.122], [8.112, 10.235, 7.784], [0.698, 2.908, 6.201], [6.32, 8.921, 9.107], [9.8, 2.844, 7.049], [9.113, 5.226, 10.35], [1.013, 2.07, 9.279], [5.594, 0.103, 7.315], [10.191, 6.815, 15.733], [7.137, 8.853, 11.615], [1.512, 9.627, 7.79], [6.367, 8.031, 10.442], [10.091, 1.973, 8.385], [8.782, 6.71, 9.773], [3.869, 1.979, 10.468], [7.318, 10.379, 5.329], [6.261, 0.898, 9.699], [3.251, 3.485, 10.375], [5.843, 1.554, 12.127], [7.854, 5.862, 6.044], [1.434, 7.113, 6.027], [8.876, 8.283, 13.468], [0.68, 1.197, 10.566], [1.994, 0.681, 5.761], [9.397, 4.352, 7.415], [8.042, 4.218, 11.094], [8.741, 8.877, 11.92], [2.51, 8.401, 13.949], [8.429, 7.592, 19.443], [4.913, 7.556, 10.937], [5.011, 2.874, 6.126], [5.503, 6.865, 5.826], [4.252, 7.87, 5.834], [7.181, 6.723, 10.028], [5.877, 3.585, 13.913], [3.914, 1.943, 13.943], [9.069, 6.907, 8.14], [4.816, 9.271, 5.118], [9.396, 7.903, 10.73], [4.264, 4.269, 9.41], [6.801, 4.913, 14.006], [2.5, 8.381, 8.182], [2.096, 2.129, 6.517], [8.59, 2.023, 6.319], [3.68, 8.591, 11.062], [5.71, 4.23, 5.545], [5.738, 3.947, 8.81], [5.515, 2.067, 13.599], [7.489, 4.953, 12.505], [5.078, 0.979, 10.822], [9.624, 10.288, 15.654], [1.685, 7.072, 7.646], [0.053, 6.23, 5.908], [9.991, 10.393, 6.035], [1.025, 9.971, 6.26], [3.348, 4.209, 11.839], [6.66, 10.376, 8.496], [6.28, 5.552, 6.332], [3.852, 8.416, 7.301], [5.303, 1.534, 5.244], [3.381, 3.003, 6.092], [5.571, 2.79, 7.671], [1.128, 8.597, 5.432], [8.878, 2.872, 11.422], [5.718, 0.02, 5.692], [2.946, 6.941, 5.341], [9.602, 1.87, 13.857], [1.173, 5.462, 15.567], [6.388, 9.181, 22.062], [3.184, 8.248, 18.778], [4.635, 0.668, 16.652], [6.386, 3.934, 22.064], [8.094, 5.316, 20.366], [8.139, 3.608, 23.874], [8.138, 8.86, 23.875], [4.636, 5.049, 22.357], [9.826, 9.892, 18.574], [1.701, 1.277, 15.655], [9.873, 1.22, 19.683], [9.887, 9.183, 22.059], [1.145, 1.166, 23.822], [8.137, 10.297, 22.349], [8.077, 4.058, 17.087], [2.894, 1.575, 19.756], [4.791, 4.101, 18.263], [9.89, 1.208, 21.868], [4.639, 1.166, 23.821], [2.884, 3.936, 22.064], [8.158, 2.428, 19.385], [2.854, 7.078, 14.902], [4.638, 10.296, 22.35], [4.689, 0.09, 20.06], [1.135, 3.606, 23.882], [0.978, 5.118, 13.565], [5.778, 6.104, 14.547], [6.387, 6.459, 21.872], [2.887, 7.712, 23.454], [10.488, 1.901, 17.868], [2.887, 2.459, 23.449], [0.882, 3.705, 18.277], [9.888, 2.462, 23.45], [4.923, 8.319, 16.51], [10.199, 1.701, 15.68], [1.133, 8.859, 23.876], [1.137, 5.047, 22.357], [9.862, 6.183, 19.78], [4.15, 5.8, 17.314], [2.89, 1.212, 21.862], [6.017, 3.048, 17.031], [2.645, 6.373, 19.232], [4.633, 3.606, 23.878], [6.549, 6.482, 19.729], [4.639, 9.597, 18.12], [9.89, 3.931, 22.063], [8.13, 1.169, 23.819], [1.158, 5.154, 20.146], [1.143, 6.419, 23.826], [1.136, 10.299, 22.349], [6.128, 8.327, 18.963], [2.892, 6.462, 21.87], [2.886, 9.187, 22.067], [9.887, 6.458, 21.872], [8.139, 6.418, 23.827], [2.765, 4.193, 15.14], [6.54, 1.394, 19.831], [6.386, 1.209, 21.863], [4.638, 8.856, 23.875], [6.388, 7.71, 23.454], [0.138, 3.815, 16.202], [8.057, 10.475, 20.252], [9.888, 7.714, 23.451], [4.582, 5.528, 19.927], [9.573, 4.816, 18.324], [6.385, 2.461, 23.447], [8.139, 5.048, 22.354], [4.638, 6.416, 23.831], [6.673, 0.2, 18.009], [2.911, 3.23, 18.342], [7.832, 4.758, 15.284], [4.547, 6.766, 15.782], [1.276, 2.377, 12.829], [1.052, 2.522, 19.992], [2.259, 3.791, 13.343], [1.336, 9.274, 18.517], [4.349, 10.066, 11.132], [1.178, 0.03, 20.221], [0.938, 8.703, 14.058], [9.856, 8.539, 15.069], [6.677, 5.177, 18.191], [6.494, 1.386, 16.404], [4.918, 2.648, 19.722], [8.234, 8.477, 16.763], [1.046, 8.881, 16.834], [10.024, 1.594, 12.069], [1.657, 5.605, 17.654], [0.868, 7.612, 19.461], [3.317, 0.784, 15.275], [8.239, 2.118, 16.472], [2.864, 8.199, 12.392], [2.74, 8.423, 9.763], [8.029, 9.142, 18.383], [2.76, 0.18, 18.27], [3.347, 9.656, 14.518], [9.32, 10.369, 11.938]]}, "structure_after_r2SCAN": {"cell_angstrom": [10.5, 10.5, 29.0], "elements": "O Si O Si O O O O O O Si O Si O O O O Si O Si O O O Si O O Si O O O O Si Si Si O O Si O Si O O O O O O O Si Si Si O Si O Si Si O Si O O O O Si O Si Si O O O O O O Si O O Hf O O O O O O O Hf O O Hf O O Hf Hf Hf Hf O O O O O Hf O O O O O Hf O Hf Hf Hf O Hf O Hf Hf O O O Hf O Hf Hf O O O O Hf O O O O O O Hf O O Hf O O Hf O O Hf Hf O O O O Ti O O Nb Nb O O O Nb O Ti O O O Ti O O Ti O O O Nb O O O", "tags": "10001100010110110101101110011001111100011100111000100111100001000000010011211212221112221112221121211221212112211211211221221222211222112112221111111111111111111111111111", "positions_angstrom": [[1.695, 3.444, 9.905], [8.499, 0.38, 6.341], [6.005, 5.307, 7.933], [9.253, 5.872, 6.876], [6.157, 0.394, 14.334], [6.834, 3.743, 9.977], [2.183, 1.842, 8.122], [8.112, 10.235, 7.784], [0.698, 2.908, 6.201], [6.333, 8.874, 9.006], [9.8, 2.844, 7.049], [9.114, 5.095, 10.359], [1.009, 2.047, 9.268], [5.594, 0.103, 7.315], [10.07, 6.388, 15.466], [7.139, 8.781, 11.478], [1.512, 9.627, 7.79], [6.398, 7.944, 10.299], [10.091, 1.973, 8.385], [8.81, 6.573, 9.746], [3.815, 1.789, 10.222], [7.318, 10.379, 5.329], [6.293, 0.853, 9.702], [3.262, 3.32, 10.316], [5.757, 1.611, 11.97], [7.854, 5.862, 6.044], [1.434, 7.113, 6.027], [8.765, 8.008, 13.317], [0.781, 1.167, 10.579], [1.994, 0.681, 5.761], [9.397, 4.352, 7.415], [8.078, 3.998, 11.024], [8.726, 8.697, 11.819], [2.494, 8.007, 13.803], [8.547, 7.035, 18.919], [4.943, 7.439, 10.732], [5.011, 2.874, 6.126], [5.503, 6.865, 5.826], [4.252, 7.87, 5.834], [7.214, 6.617, 9.979], [6.072, 2.997, 14.223], [3.887, 1.624, 13.875], [9.069, 6.907, 8.14], [4.816, 9.271, 5.118], [9.444, 7.741, 10.695], [4.282, 4.231, 9.484], [6.965, 4.363, 14.074], [2.5, 8.381, 8.182], [2.096, 2.129, 6.517], [8.59, 2.023, 6.319], [3.747, 8.478, 10.984], [5.71, 4.23, 5.545], [5.738, 3.947, 8.81], [5.496, 1.666, 13.536], [7.535, 4.469, 12.542], [5.038, 0.882, 10.721], [9.952, 10.013, 15.16], [1.685, 7.072, 7.646], [0.053, 6.23, 5.908], [9.991, 10.393, 6.035], [1.025, 9.971, 6.26], [3.388, 3.709, 11.91], [6.66, 10.376, 8.496], [6.28, 5.552, 6.332], [3.852, 8.416, 7.301], [5.303, 1.534, 5.244], [3.381, 3.003, 6.092], [5.571, 2.79, 7.671], [1.128, 8.597, 5.432], [8.922, 2.625, 11.099], [5.718, 0.02, 5.692], [2.946, 6.941, 5.341], [9.14, 1.803, 13.574], [1.171, 5.274, 15.267], [6.465, 8.67, 21.628], [3.243, 7.74, 18.46], [4.694, 0.192, 16.487], [6.462, 3.423, 21.629], [8.196, 4.821, 19.939], [8.215, 3.097, 23.44], [8.215, 8.348, 23.44], [4.713, 4.537, 21.922], [9.914, 9.476, 18.185], [1.819, 1.048, 15.757], [9.93, 0.79, 19.223], [9.963, 8.671, 21.624], [1.221, 0.655, 23.387], [8.213, 9.786, 21.914], [8.131, 3.319, 17.087], [2.956, 1.039, 19.335], [4.848, 3.551, 18.046], [9.967, 0.696, 21.433], [4.715, 0.655, 23.387], [2.961, 3.424, 21.63], [8.153, 2.0, 18.996], [2.844, 6.661, 14.703], [4.715, 9.785, 21.915], [4.769, -0.43, 19.64], [1.212, 3.095, 23.447], [1.084, 4.655, 13.35], [5.866, 5.533, 14.506], [6.464, 5.947, 21.438], [2.963, 7.201, 23.019], [10.256, 1.631, 17.405], [2.963, 1.948, 23.014], [1.027, 3.224, 17.765], [9.964, 1.95, 23.015], [4.932, 7.704, 16.186], [10.321, 1.468, 15.12], [1.209, 8.348, 23.441], [1.214, 4.535, 21.922], [10.0, 5.662, 19.352], [4.14, 5.317, 17.248], [2.966, 0.701, 21.427], [6.156, 2.245, 17.173], [2.781, 5.869, 18.926], [4.71, 3.095, 23.443], [6.647, 5.965, 19.324], [4.705, 9.013, 17.738], [9.967, 3.42, 21.628], [8.207, 0.658, 23.384], [1.27, 4.614, 19.758], [1.22, 5.907, 23.391], [1.212, 9.787, 21.914], [6.235, 7.823, 18.612], [2.968, 5.951, 21.435], [2.962, 8.675, 21.632], [9.963, 5.947, 21.437], [8.216, 5.907, 23.393], [3.015, 4.045, 14.975], [6.512, 0.919, 19.372], [6.462, 0.697, 21.428], [4.715, 8.344, 23.44], [6.465, 7.199, 23.019], [0.442, 3.43, 15.761], [8.102, 10.015, 19.809], [9.964, 7.203, 23.016], [4.698, 4.962, 19.682], [9.7, 4.25, 17.984], [6.462, 1.95, 23.012], [8.216, 4.537, 21.92], [4.714, 5.904, 23.397], [6.75, -0.365, 17.645], [3.023, 2.658, 17.907], [7.99, 4.239, 15.333], [4.499, 6.114, 15.562], [1.09, 1.816, 13.344], [1.124, 1.982, 19.48], [2.326, 3.281, 13.396], [1.384, 8.737, 18.171], [4.399, 9.958, 11.157], [1.228, -0.468, 19.812], [0.898, 8.078, 13.714], [9.851, 8.175, 14.829], [6.683, 4.624, 17.847], [6.607, 0.767, 16.051], [4.865, 2.151, 19.558], [8.317, 8.256, 16.342], [1.026, 8.3, 16.499], [9.943, 1.389, 11.973], [1.646, 5.216, 17.338], [0.961, 7.124, 19.176], [3.317, 0.413, 15.225], [8.231, 1.544, 15.983], [3.043, 7.929, 12.312], [2.717, 8.427, 9.758], [8.12, 8.678, 18.058], [2.79, -0.398, 17.882], [3.154, 9.277, 14.528], [9.387, 10.144, 11.869]]}, "run_times": ["melt and quench of 2 cells with the learned potential PET-MAD, 64 runs (170 atoms): 3,146 to 6,176 s each on 4 vCPUs (AMD EPYC, Intel Xeon).", "r²SCAN relaxation, 128 runs (170 atoms): 121 to 944 s each on 16 vCPUs (AMD EPYC, Intel Xeon).", "HSE06 single point, 4 runs (170 atoms): 525 to 1,645 s each on 16 vCPUs (AMD EPYC, Intel Xeon)."]}